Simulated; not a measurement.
{"formula": "BaNiF5", "space_group": "P2_12_12_1", "property": "lattice thermal conductivity", "of": {"temperature_K": 300}, "method": {"name": "the phonons' Boltzmann equation with three-phonon, four-phonon and isotope scattering but none by spins, and wave-like tunnelling between branches, on forces from r²SCAN+U", "program": "The DFT code, phono3py 4.13 and FourPhonon 1.3, with our own scripts for the force constants", "known_error": "In our test of r²SCAN near 300 K on 44 crystals that are bonded in three dimensions, it lay typically 13% above single crystals' measured values and 50% above polycrystals', and one in ten was off by a factor of 2. None of those was a metal or a magnet, or held hydrogen."}, "notes": ["The crystal is taken as perfectly ordered, and any mixing of its elements on one kind of site, as in a solid solution, would usually lower the conductivity, and greatly if their masses differ widely.", "The conductivity is a mean over directions, for the perfect lattice as it is at 0 K, whether or not that survives to this temperature.", "The force constants were fitted to the forces in 70 randomly displaced supercells, with Born charges found by perturbation theory with PBEsol+U, on the crystal as relaxed in that, with a U of 6.2 eV on Ni.", "The forces are those of the ferromagnetic state that was calculated, at 0 K. Heat that the spins carry is left out, and so is their scattering of phonons. That scattering would lower the lattice's part, above all where the spins are disordered. In our test at 300 K, MnF₂, MnO and MnTe, and NiO and Fe₂O₃ with a U, came out at 0.7 to 1.4 times their measured conductivities, but Cr₂O₃ at 3.4 times.", "The strongest bonds set the cubic forces' share, which says little of a loosely held atom.", "The carriers' medians are weighted by the heat that each mode carries, and that of the free path needn't be the product of the other two. These medians follow whichever modes still carry the heat, so more scattering can raise them.", "Branches are counted from the lowest at each wavevector.", "The phonons' mesh has 189 wavevectors, and a listed mode's share of the heat is that of all its equivalent wavevectors together. The modes nearest Γ also stand for the longer waves that the mesh misses, so their shares, and those of the lowest frequencies, depend on the mesh.", "Tunnelling between branches is in the conductivity, and is left out of the shares of the heat and of the medians.", "The heat capacity and the diffusivity too are the vibrations' alone.", "Wavevectors q are in the reciprocal axes of the conventional cell.", "The remaining notes are on the crystal's structure and ground state.", "In our tests on five chlorides and bromides, the gap in r²SCAN with a U was up to 1.5 eV too narrow. We have tested no fluoride, whose gap may be several eV too narrow.", "r²SCAN+U can choose the wrong magnetic order, or give one to a crystal that really has none."], "caution": "Some of these results are doubtful; see the notes after them.", "structure": {"cell": {"a": 4.801, "b": 5.72, "c": 13.809}, "sites": [["Ba", "4a", 0.2295, 0.1433, 0.1599], ["Ni", "4a", 0.1562, 0.1313, 0.4166], ["F", "4a", 0.0055, 0.8983, 0.4859], ["F", "4a", 0.0451, 0.8737, -0.0009], ["F", "4a", 0.1402, 0.6343, 0.1645], ["F", "4a", 0.1892, 0.1038, 0.8269], ["F", "4a", 0.208, 0.6298, 0.844]], "relaxed_in": "r²SCAN+U (U = 2.4 eV on Ni)", "starting_structure": "a guess, made by putting other elements into another crystal's structure, and relaxing or resizing it with learned potentials"}, "values": {"conductivity_W_per_m_K": 1.6, "conductivity_by_axis_W_per_m_K": {"a": 1.5, "b": 1.6, "c": 1.6}, "isotopically_pure_conductivity_W_per_m_K": 1.6, "conductivity_in_100_nm_grains_W_per_m_K": 1.3, "conductivity_by_axis_within_one_100_nm_grain_W_per_m_K": {"a": 1.3, "b": 1.3, "c": 1.3}, "frequency_below_which_heat_is_carried_in_100_nm_grains_cm-1": {"50%": 49, "90%": 106}, "percent_of_heat_by_the_lowest_three_branches_in_100_nm_grains": 55, "lattice_thermal_diffusivity_mm2_per_s": 0.6, "isochoric_heat_capacity_MJ_per_m3_K": 2.59, "heat_carriers": {"median_free_path_nm": 14, "median_speed_km_per_s": 2.1, "median_lifetime_ps": 5.6, "percent_of_heat_capacity_that_carries_half_the_heat": 0.67}, "frequency_below_which_heat_is_carried_cm-1": {"50%": 45, "90%": 99}, "percent_of_heat_by_frequency_cm-1": {"0 to 20": 8, "20 to 40": 36, "40 to 60": 28, "60 to 80": 12, "80 to 100": 6, "100 to 120": 3, "120 to 140": 1, "140 to 160": 1, "over 160": 4}, "percent_of_heat_by_branch": {"1": 24, "2": 23, "3": 13, "4": 5, "5": 15, "6": 2, "7 to 84": 18}, "modes_that_carry_the_most_heat": [{"branch": 5, "at": "q = (0, 1/7, 1/3)", "equivalent_wavevectors": 4, "frequency_cm-1": 51, "speed_km_per_s": 4.2, "lifetime_ps": 7.8, "percent_of_heat": 4.1}, {"branch": 2, "at": "q = (0, 0, 1/3)", "equivalent_wavevectors": 2, "frequency_cm-1": 20, "speed_km_per_s": 2.4, "lifetime_ps": 38, "percent_of_heat": 4.0}, {"branch": 5, "at": "q = (1/9, 0, 1/3)", "equivalent_wavevectors": 4, "frequency_cm-1": 46, "speed_km_per_s": 3.8, "lifetime_ps": 7.2, "percent_of_heat": 3.1}, {"branch": 3, "at": "q = (0, 1/7, 0)", "equivalent_wavevectors": 2, "frequency_cm-1": 33, "speed_km_per_s": 3.8, "lifetime_ps": 12, "percent_of_heat": 3.0}, {"branch": 1, "at": "q = (0, 1/7, 0)", "equivalent_wavevectors": 2, "frequency_cm-1": 20, "speed_km_per_s": 2.4, "lifetime_ps": 29, "percent_of_heat": 2.8}, {"branch": 5, "at": "q = (0, 0, 1/3)", "equivalent_wavevectors": 2, "frequency_cm-1": 40, "speed_km_per_s": 4.0, "lifetime_ps": 9.7, "percent_of_heat": 2.8}, {"branch": 5, "at": "q = (1/9, 1/7, 1/3)", "equivalent_wavevectors": 8, "frequency_cm-1": 57, "speed_km_per_s": 3.4, "lifetime_ps": 4.3, "percent_of_heat": 2.6}, {"branch": 1, "at": "q = (1/9, 0, 0)", "equivalent_wavevectors": 2, "frequency_cm-1": 16, "speed_km_per_s": 2.1, "lifetime_ps": 34, "percent_of_heat": 2.5}], "heat_capacity_weighted_anharmonic_linewidth_percent_of_frequency": 2.9, "cubic_forces_at_classical_thermal_displacements_percent_of_harmonic": 19, "four_phonon_percent_of_heat_carrying_phonons_scattering": 8, "tunnelling_percent_of_conductivity": 18}, "ground_state": {"method": "r²SCAN+U", "program": "dft", "energy_above_hull_meV_per_atom": 0, "magnetic_order": "ferromagnetic"}, "notes_on_the_results": {"notes": ["The conductivity would be 8% higher without four-phonon scattering, and unchanged in the relaxation-time approximation.", "Our own correction for the longest sound waves, which phono3py's mesh samples poorly, gives 15% of the conductivity.", "The grains' walls are taken to scatter every phonon. The conductivity in grains includes 0.28 W/(m K) of tunnelling, which was calculated again with the walls' scattering added to the modes' widths. The values by axis within one grain include tunnelling.", "Tunnelling isn't calculated again for the mean values without four-phonon scattering and with one isotope of each element, but is held at 0.28 W/(m K).", "By the fitted force constants, the lowest optical mode at Γ is 40 cm⁻¹, moving the atoms mostly along a, with 38% of its kinetic energy on Ba, 37% on F and 25% on Ni; and the lowest mode of the waves that double the cell, at q = (0, 0, 1/2), is 24 cm⁻¹, moving the atoms mostly along a, with 47% of its kinetic energy on Ba, 33% on F and 21% on Ni. Under 40 cm⁻¹ the fit can be off by tens of cm⁻¹, and can hide a weak instability. A mode can be low because its atoms are heavy, so these shares needn't show which atom is held most loosely.", "A separate calculation of its harmonic spectrum, by frozen waves, found no imaginary mode at its own wavevectors."]}, "run_times": {"this_property": ["Drawing of randomly displaced supercells: 3 s on 4 vCPUs (Intel Xeon).", "r²SCAN+U single point, 74 runs (spin-polarised): from 39 s (84 atoms, 8 k-points) to 12 min (140 atoms, 16 k-points) on 16 vCPUs, summing to 3.0 h.", "PBEsol+U single point, 2 runs (28 atoms, 24 k-points, spin-polarised): 24 to 32 s each on 4 vCPUs (AMD EPYC).", "PBEsol+U single point (28 atoms, 100 k-points, spin-polarised): 30 s on 16 vCPUs (AMD EPYC).", "PBEsol+U search for the lowest filling of the orbitals (28 atoms, 8 k-points, spin-polarised, light settings): 74 s on 4 vCPUs (AMD EPYC).", "PBEsol+U relaxation (28 atoms, 24 k-points, spin-polarised, 6 steps): 30 s on 16 vCPUs (AMD EPYC).", "PBEsol+U single point with band energies, 2 runs (28 atoms, 100 k-points, spin-polarised): 36 s (bands at 15 k-points) and 62 s (bands at 78 k-points) on 16 vCPUs (AMD EPYC).", "PBEsol+U DFPT permittivity and Born charges with their ground state (28 atoms, 72 k-points, further k-points of its own for the field's response, spin-polarised): 3.8 min on 16 vCPUs (Intel Xeon).", "phono3py and FourPhonon, phonon Boltzmann transport with three-phonon scattering and randomly sampled four-phonon processes, after a fit of force constants to given forces (28 atoms, 189 three-phonon q-points): 8.4 min on 16 vCPUs (AMD EPYC).", "Together these used 53 vCPU-hours."]}}